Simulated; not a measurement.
{"formula": "Y2Pd2Cu3", "space_group": "C2/m", "property": "orbital make-up of the electronic states", "method": {"name": "r²SCAN, with Löwdin's projections of the states", "program": "our DFT code", "known_error": "In our tests on 61 crystals, our DFT code and VASP agreed within 0.05 eV on a centre and 1 point on a share nine times in ten, but another choice of orbitals often changes a share by 10 to 60% of itself, and typically moves a centre by 0.1 eV, or by 0.3 for an early metal's d and 0.7 for a metal's p."}, "notes": ["Our DFT code projects the states on free atoms' orbitals, made orthogonal by Löwdin's method, and our own script averages over energy, so counts and shares are approximate.", "A shell's centre is the mean energy of the middle 80% of its filled states, over all its element's atoms, and its marks are the means around their 10% and 90% points. Its count includes its share of the bonds, so a formally empty shell has one too.", "Energies are from the Fermi level, and states are counted down to −12 eV, or −17 for Y 4d. A shell may have gaps between its marks, so its centre is a mean and needn't be a level. Weight in a distant band can pull a mark far out, and the centre too.", "Densities of states are of both spins, and are converged to about 5%, except beside narrow peaks and in dips. Those at the Fermi level are averaged over about 0.1 eV, so beside a steep edge they take in its tail.", "The rest of the states lies in shells that aren't named, such as most elements' outer s, or in no orbital, as between the atoms. Most metals' empty p shells aren't projected on, so their neighbours' counts and shares take in part of that weight.", "The d shell of Y is wide enough to take in part of the neighbours' states, so its weight in the filled states and at the Fermi level can be too high."], "structure": {"cell": {"a": 9.591, "b": 4.276, "c": 6.386, "beta": 110.6}, "sites": [["Y", "4i", 0.3525, 0, 0.2467], ["Pd", "4i", 0.3603, 0, 0.791], ["Cu", "2a", 0, 0, 0], ["Cu", "4i", 0.1046, 0, 0.4245]], "relaxed_in": "r²SCAN", "starting_structure": "a calculated one from the Alexandria database"}, "values": {"filled_shells": {"Y 4d": {"electrons_per_atom": 2.1, "centre_eV": -2.64, "lower_mark_eV": -4.9, "upper_mark_eV": -0.3}, "Pd 4d": {"electrons_per_atom": 9.4, "centre_eV": -3.5, "lower_mark_eV": -4.7, "upper_mark_eV": -2.0}, "Cu 3d": {"electrons_per_atom": 9.7, "centre_eV": -2.96, "lower_mark_eV": -4.1, "upper_mark_eV": -2.0}}, "states_at_the_fermi_level_per_eV_per_atom": 0.49, "mean_states_per_eV_per_atom_in_ranges_from_the_fermi_level": {"−1.5 to 0 eV": 0.4, "−0.3 to 0 eV": 0.42, "0 to 0.3 eV": 0.52, "0 to 1.5 eV": 0.61}, "shares_at_the_fermi_level_percent": {"Y 4d": 48, "Cu 3d": 9, "Pd 4d": 8, "the rest": 34}, "states_at_the_fermi_level_per_eV_per_atom_of_its_element": {"Y 4d": 0.82, "Pd 4d": 0.14, "Cu 3d": 0.11}}, "ground_state": {"method": "r²SCAN", "program": "our DFT code", "energy_above_hull_meV_per_atom": 52, "magnetic_order": "none"}, "notes_on_the_results": {"notes": ["Within 1.5 eV of the Fermi level the density of states, per eV and atom and averaged over about 0.1 eV, is highest (0.74) at +0.65 eV. Within 1.5 eV of the Fermi level it is lowest (0.31) at −1.30 eV."]}, "run_times": {"this_property": ["Our DFT code, r²SCAN single point with density of states (7 atoms, 486 k-points, 3,179-point k-mesh for the density of states): 24 s on 16 vCPUs (AMD EPYC)."]}}